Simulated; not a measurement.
{"material": "amorphous Ta₀.₆Si₀.₄O₂.₃ on GaN", "family": "amorphous insulators on GaN and silicon carbide", "design": {"channel": "GaN", "host": "Ta", "guest": "Si", "share": 0.4, "nitrogen": 0}, "what": "one periodic stack of amorphous Ta₀.₆Si₀.₄O₂.₃ and GaN(0001), with two interfaces", "formula": "Ga120Ta20H18N120O85Si13", "method": "Quenched from the melt with the learned potential PET-MAD, and partly relaxed in r²SCAN with the channel's inner planes held. The barriers use this stack's line-up, HSE06 edges for the channel, and dielectric-dependent PBE0 edges for the vibrating glass. The channel is two mirrored halves, whose backs are capped with hydrogen and face each other across a gap.", "check_against_measurements": {"summary": "Barriers for holes were compared with 18 photoemission values from three groups, mostly of simple oxides on GaN. A change of insulator within one group's values was 0.63 eV off, against 1.03 eV for predicting no change, but among the metal oxides alone it was hardly better than predicting no change. Barriers for electrons failed the same check (1.6 eV off, no better than no change), and oxynitrides, the interface's own dipole and the other properties are unchecked.", "properties": {"barrier for holes": {"bar": "missed, with an error in a change of 0.63 eV, where 0.5 was allowed and predicting no change gives 1.03", "least_change_taken_as_resolved": "0.65 eV"}}, "failed": {"barrier for electrons": "an error in a change of 1.63 eV, against a bar of 0.50 and 1.60 for predicting no change"}}, "known_limit": "Against 12 measured cases on GaN and SiC, ten of this method's conduction edges were within about 0.8 eV, as often high as low. MgO's was about 3 eV too low, and that of an oxide of Al and Ti 1.5 eV too high. So a change in the barrier for electrons between insulators was no better than predicting none.", "caveats": ["By our own rule, a cell is partly crystallised if its cations' strongest Bragg peak is over half a perfect crystal's. Glassy ones have 0.15 to 0.4 of it, and some lie between.", "The hybrid's gaps of these glasses can miss those of real films by about 2 eV either way. Silica's is 9.9 eV against a measured 8.9 (Afanas'ev and Stesmans, 2000), and MgO's barriers on GaN are 2.3 eV for holes and 0.1 for electrons, against a measured 1.2 and 2.8 (Supardan and colleagues, 2019)."], "against_photoemission": "This very pair wasn't compared. In the check's Ta₂O₅ on GaN, the insulator's conduction edge over the channel's valence edge is 0.78 eV above one group's measured value, and the barrier for holes is 0.44 eV above one group's measured value. This design may miss by another amount.", "quench_ps": 13.8, "partly_crystallised": false, "strongest_bragg_peak_of_the_cations": 0.209, "barriers_ev": {"electrons": 1.495, "holes": 1.731}, "r2scan_gap_at_one_k_point_ev": 1.809, "largest_force_left_ev_angstrom": 0.073, "structure_from_learned_potential": {"lattice_angstrom": [[9.567, 5.524, 0.0], [-9.567, 5.524, 0.0], [0.0, 0.0, 47.403]], "sites_fractional": [["Ga", 0.9961, 0.4973, 0.5874], ["Ga", 0.1666, 0.8316, 0.5906], ["Ga", 0.0013, 0.9995, 0.5928], ["Ga", 0.1641, 0.3324, 0.5921], ["Ga", 0.3292, 0.6647, 0.5924], ["Ga", 0.3339, 0.1648, 0.5908], ["Ga", 0.4975, 0.4963, 0.5926], ["Ga", 0.6639, 0.83, 0.5916], ["Ga", 0.4983, 0.9963, 0.5912], ["Ga", 0.6626, 0.3304, 0.5899], ["Ga", 0.833, 0.6658, 0.5901], ["Ga", 0.8338, 0.1663, 0.5911], ["N", 0.1648, 0.6657, 0.5774], ["N", 0.3331, 0.9982, 0.5779], ["N", 0.1669, 0.1673, 0.579], ["N", 0.3322, 0.499, 0.5792], ["N", 0.4955, 0.8273, 0.578], ["N", 0.4992, 0.3321, 0.5773], ["N", 0.6641, 0.6632, 0.5789], ["N", 0.8345, 0.998, 0.5786], ["N", 0.6659, 0.1666, 0.5781], ["N", 0.8274, 0.4961, 0.577], ["N", 0.9997, 0.833, 0.5782], ["N", 0.9986, 0.3302, 0.5771], ["Ga", 0.1676, 0.6674, 0.5365], ["Ga", 0.3338, 0.0, 0.5369], ["Ga", 0.1665, 0.1669, 0.5375], ["Ga", 0.3333, 0.5001, 0.5377], ["Ga", 0.4992, 0.8321, 0.5371], ["Ga", 0.4999, 0.3335, 0.5366], ["Ga", 0.6657, 0.6661, 0.5373], ["Ga", 0.8339, 0.9995, 0.5374], ["Ga", 0.6667, 0.1667, 0.5369], ["Ga", 0.832, 0.4993, 0.5361], ["Ga", 0.0003, 0.8339, 0.537], ["Ga", 0.9999, 0.332, 0.5364], ["N", 0.0, 0.5, 0.5236], ["N", 0.1667, 0.8333, 0.5236], ["N", 0.0, 0.0, 0.5236], ["N", 0.1667, 0.3333, 0.5236], ["N", 0.3333, 0.6667, 0.5236], ["N", 0.3333, 0.1667, 0.5236], ["N", 0.5, 0.5, 0.5236], ["N", 0.6667, 0.8333, 0.5236], ["N", 0.5, 0.0, 0.5236], ["N", 0.6667, 0.3333, 0.5236], ["N", 0.8333, 0.6667, 0.5236], ["N", 0.8333, 0.1667, 0.5236], ["Ga", 0.0, 0.5, 0.4823], ["Ga", 0.1667, 0.8333, 0.4823], ["Ga", 0.0, 0.0, 0.4823], ["Ga", 0.1667, 0.3333, 0.4823], ["Ga", 0.3333, 0.6667, 0.4823], ["Ga", 0.3333, 0.1667, 0.4823], ["Ga", 0.5, 0.5, 0.4823], ["Ga", 0.6667, 0.8333, 0.4823], ["Ga", 0.5, 0.0, 0.4823], ["Ga", 0.6667, 0.3333, 0.4823], ["Ga", 0.8333, 0.6667, 0.4823], ["Ga", 0.8333, 0.1667, 0.4823], ["N", 0.1667, 0.6667, 0.4688], ["N", 0.3333, 1.0, 0.4688], ["N", 0.1667, 0.1667, 0.4688], ["N", 0.3333, 0.5, 0.4688], ["N", 0.5, 0.8333, 0.4688], ["N", 0.5, 0.3333, 0.4688], ["N", 0.6667, 0.6667, 0.4688], ["N", 0.8333, 1.0, 0.4688], ["N", 0.6667, 0.1667, 0.4688], ["N", 0.8333, 0.5, 0.4688], ["N", 0.0, 0.8333, 0.4688], ["N", 1.0, 0.3333, 0.4688], ["Ga", 0.1667, 0.6667, 0.4275], ["Ga", 0.3333, 1.0, 0.4275], ["Ga", 0.1667, 0.1667, 0.4275], ["Ga", 0.3333, 0.5, 0.4275], ["Ga", 0.5, 0.8333, 0.4275], ["Ga", 0.5, 0.3333, 0.4275], ["Ga", 0.6667, 0.6667, 0.4275], ["Ga", 0.8333, 1.0, 0.4275], ["Ga", 0.6667, 0.1667, 0.4275], ["Ga", 0.8333, 0.5, 0.4275], ["Ga", 0.0, 0.8333, 0.4275], ["Ga", 1.0, 0.3333, 0.4275], ["N", 0.0, 0.5, 0.414], ["N", 0.1667, 0.8333, 0.414], ["N", 0.0, 0.0, 0.414], ["N", 0.1667, 0.3333, 0.414], ["N", 0.3333, 0.6667, 0.414], ["N", 0.3333, 0.1667, 0.414], ["N", 0.5, 0.5, 0.414], ["N", 0.6667, 0.8333, 0.414], ["N", 0.5, 0.0, 0.414], ["N", 0.6667, 0.3333, 0.414], ["N", 0.8333, 0.6667, 0.414], ["N", 0.8333, 0.1667, 0.414], ["Ga", 0.0, 0.5, 0.3727], ["Ga", 0.1667, 0.8333, 0.3727], ["Ga", 0.0, 0.0, 0.3727], ["Ga", 0.1667, 0.3333, 0.3727], ["Ga", 0.3333, 0.6667, 0.3727], ["Ga", 0.3333, 0.1667, 0.3727], ["Ga", 0.5, 0.5, 0.3727], ["Ga", 0.6667, 0.8333, 0.3727], ["Ga", 0.5, 0.0, 0.3727], ["Ga", 0.6667, 0.3333, 0.3727], ["Ga", 0.8333, 0.6667, 0.3727], ["Ga", 0.8333, 0.1667, 0.3727], ["N", 0.1667, 0.6667, 0.3592], ["N", 0.3333, 1.0, 0.3592], ["N", 0.1667, 0.1667, 0.3592], ["N", 0.3333, 0.5, 0.3592], ["N", 0.5, 0.8333, 0.3592], ["N", 0.5, 0.3333, 0.3592], ["N", 0.6667, 0.6667, 0.3592], ["N", 0.8333, 1.0, 0.3592], ["N", 0.6667, 0.1667, 0.3592], ["N", 0.8333, 0.5, 0.3592], ["N", 0.0, 0.8333, 0.3592], ["N", 1.0, 0.3333, 0.3592], ["H", 0.3333, 1.0, 0.3377], ["H", 0.1667, 0.1667, 0.3377], ["H", 0.3333, 0.5, 0.3377], ["H", 0.5, 0.8333, 0.3377], ["H", 0.6667, 0.6667, 0.3377], ["H", 0.6667, 0.1667, 0.3377], ["H", 0.8333, 0.5, 0.3377], ["H", 0.0, 0.8333, 0.3377], ["H", 1.0, 0.3333, 0.3377], ["Ga", 0.0072, 0.513, 0.9988], ["Ga", 0.1716, 0.844, 0.0022], ["Ga", 0.0007, 0.0018, 0.9971], ["Ga", 0.1793, 0.3448, 0.9964], ["Ga", 0.3416, 0.678, 0.0017], ["Ga", 0.341, 0.1749, 0.0006], ["Ga", 0.5107, 0.5072, 0.0008], ["Ga", 0.6664, 0.8346, 0.0008], ["Ga", 0.5038, 0.0062, 0.9996], ["Ga", 0.6704, 0.3351, 0.0001], ["Ga", 0.8353, 0.6705, 0.9999], ["Ga", 0.8375, 0.1706, 0.0007], ["N", 0.1716, 0.675, 0.0148], ["N", 0.3396, 0.008, 0.0143], ["N", 0.1687, 0.172, 0.0112], ["N", 0.3421, 0.5087, 0.0128], ["N", 0.5049, 0.8438, 0.0148], ["N", 0.5064, 0.3378, 0.0147], ["N", 0.6725, 0.6719, 0.0149], ["N", 0.8365, 0.0021, 0.0129], ["N", 0.6705, 0.1712, 0.0144], ["N", 0.836, 0.5025, 0.0128], ["N", 0.002, 0.8386, 0.0133], ["N", 0.0092, 0.3426, 0.011], ["Ga", 0.167, 0.6675, 0.0551], ["Ga", 0.3349, 0.0012, 0.055], ["Ga", 0.1663, 0.1673, 0.0534], ["Ga", 0.3344, 0.5007, 0.0542], ["Ga", 0.5008, 0.8352, 0.0552], ["Ga", 0.5011, 0.3336, 0.0551], ["Ga", 0.6674, 0.6671, 0.0551], ["Ga", 0.8339, 0.9998, 0.0542], ["Ga", 0.6666, 0.167, 0.0549], ["Ga", 0.8336, 0.5001, 0.0542], ["Ga", 0.9998, 0.8343, 0.0544], ["Ga", 0.0022, 0.3353, 0.0534], ["N", 0.0, 0.5, 0.0683], ["N", 0.1667, 0.8333, 0.0683], ["N", 0.0, 0.0, 0.0683], ["N", 0.1667, 0.3333, 0.0683], ["N", 0.3333, 0.6667, 0.0683], ["N", 0.3333, 0.1667, 0.0683], ["N", 0.5, 0.5, 0.0683], ["N", 0.6667, 0.8333, 0.0683], ["N", 0.5, 0.0, 0.0683], ["N", 0.6667, 0.3333, 0.0683], ["N", 0.8333, 0.6667, 0.0683], ["N", 0.8333, 0.1667, 0.0683], ["Ga", 0.0, 0.5, 0.1096], ["Ga", 0.1667, 0.8333, 0.1096], ["Ga", 0.0, 0.0, 0.1096], ["Ga", 0.1667, 0.3333, 0.1096], ["Ga", 0.3333, 0.6667, 0.1096], ["Ga", 0.3333, 0.1667, 0.1096], ["Ga", 0.5, 0.5, 0.1096], ["Ga", 0.6667, 0.8333, 0.1096], ["Ga", 0.5, 0.0, 0.1096], ["Ga", 0.6667, 0.3333, 0.1096], ["Ga", 0.8333, 0.6667, 0.1096], ["Ga", 0.8333, 0.1667, 0.1096], ["N", 0.1667, 0.6667, 0.1231], ["N", 0.3333, 1.0, 0.1231], ["N", 0.1667, 0.1667, 0.1231], ["N", 0.3333, 0.5, 0.1231], ["N", 0.5, 0.8333, 0.1231], ["N", 0.5, 0.3333, 0.1231], ["N", 0.6667, 0.6667, 0.1231], ["N", 0.8333, 1.0, 0.1231], ["N", 0.6667, 0.1667, 0.1231], ["N", 0.8333, 0.5, 0.1231], ["N", 0.0, 0.8333, 0.1231], ["N", 1.0, 0.3333, 0.1231], ["Ga", 0.1667, 0.6667, 0.1644], ["Ga", 0.3333, 1.0, 0.1644], ["Ga", 0.1667, 0.1667, 0.1644], ["Ga", 0.3333, 0.5, 0.1644], ["Ga", 0.5, 0.8333, 0.1644], ["Ga", 0.5, 0.3333, 0.1644], ["Ga", 0.6667, 0.6667, 0.1644], ["Ga", 0.8333, 1.0, 0.1644], ["Ga", 0.6667, 0.1667, 0.1644], ["Ga", 0.8333, 0.5, 0.1644], ["Ga", 0.0, 0.8333, 0.1644], ["Ga", 1.0, 0.3333, 0.1644], ["N", 0.0, 0.5, 0.1779], ["N", 0.1667, 0.8333, 0.1779], ["N", 0.0, 0.0, 0.1779], ["N", 0.1667, 0.3333, 0.1779], ["N", 0.3333, 0.6667, 0.1779], ["N", 0.3333, 0.1667, 0.1779], ["N", 0.5, 0.5, 0.1779], ["N", 0.6667, 0.8333, 0.1779], ["N", 0.5, 0.0, 0.1779], ["N", 0.6667, 0.3333, 0.1779], ["N", 0.8333, 0.6667, 0.1779], ["N", 0.8333, 0.1667, 0.1779], ["Ga", 0.0, 0.5, 0.2192], ["Ga", 0.1667, 0.8333, 0.2192], ["Ga", 0.0, 0.0, 0.2192], ["Ga", 0.1667, 0.3333, 0.2192], ["Ga", 0.3333, 0.6667, 0.2192], ["Ga", 0.3333, 0.1667, 0.2192], ["Ga", 0.5, 0.5, 0.2192], ["Ga", 0.6667, 0.8333, 0.2192], ["Ga", 0.5, 0.0, 0.2192], ["Ga", 0.6667, 0.3333, 0.2192], ["Ga", 0.8333, 0.6667, 0.2192], ["Ga", 0.8333, 0.1667, 0.2192], ["N", 0.1667, 0.6667, 0.2327], ["N", 0.3333, 1.0, 0.2327], ["N", 0.1667, 0.1667, 0.2327], ["N", 0.3333, 0.5, 0.2327], ["N", 0.5, 0.8333, 0.2327], ["N", 0.5, 0.3333, 0.2327], ["N", 0.6667, 0.6667, 0.2327], ["N", 0.8333, 1.0, 0.2327], ["N", 0.6667, 0.1667, 0.2327], ["N", 0.8333, 0.5, 0.2327], ["N", 0.0, 0.8333, 0.2327], ["N", 1.0, 0.3333, 0.2327], ["H", 0.3333, 1.0, 0.2542], ["H", 0.1667, 0.1667, 0.2542], ["H", 0.3333, 0.5, 0.2542], ["H", 0.5, 0.8333, 0.2542], ["H", 0.6667, 0.6667, 0.2542], ["H", 0.6667, 0.1667, 0.2542], ["H", 0.8333, 0.5, 0.2542], ["H", 0.0, 0.8333, 0.2542], ["H", 1.0, 0.3333, 0.2542], ["O", 0.2797, 0.6377, 0.6308], ["O", 0.2693, 0.044, 0.6818], ["O", 0.5169, 0.0343, 0.9601], ["Ta", 0.8688, 0.4362, 0.8587], ["O", 0.516, 0.5598, 0.83], ["Ta", 0.4162, 0.4232, 0.8033], ["O", 0.1931, 0.8851, 0.9629], ["O", 0.7041, 0.1476, 0.9152], ["Si", 0.6719, 0.1555, 0.9489], ["O", 0.1807, 0.8027, 0.8309], ["O", 0.7194, 0.5066, 0.9176], ["O", 0.1822, 0.3959, 0.9048], ["Si", 0.5591, 0.7377, 0.934], ["O", 0.9777, 0.9898, 0.9588], ["Si", 0.4826, 0.3222, 0.6436], ["O", 0.2482, 0.9347, 0.7488], ["Si", 0.1047, 0.1242, 0.8128], ["O", 0.1586, 0.0471, 0.9174], ["Ta", 0.7361, 0.6135, 0.7776], ["O", 0.2415, 0.2756, 0.8166], ["Ta", 0.1351, 0.4905, 0.6495], ["O", 0.1686, 0.5391, 0.8601], ["O", 0.9154, 0.3605, 0.8294], ["O", 0.7853, 0.5562, 0.6844], ["O", 0.1365, 0.3459, 0.6306], ["O", 0.6701, 0.3024, 0.9589], ["O", 0.8088, 0.7661, 0.8388], ["Ta", 0.9892, 0.7921, 0.8295], ["O", 0.1564, 0.5682, 0.7996], ["O", 0.8027, 0.1544, 0.9632], ["O", 0.9452, 0.3944, 0.8901], ["O", 0.1331, 0.7181, 0.7135], ["O", 0.1814, 0.8434, 0.6297], ["O", 0.0891, 0.9905, 0.8306], ["Ta", 0.6835, 0.9276, 0.7718], ["Si", 0.2683, 0.8117, 0.7341], ["Ta", 0.193, 0.7239, 0.9435], ["O", 0.2707, 0.6944, 0.7539], ["O", 0.5922, 0.7662, 0.9667], ["O", 0.0415, 0.0017, 0.6312], ["Si", 0.3894, 0.1779, 0.6999], ["O", 0.4767, 0.1855, 0.9144], ["O", 0.5309, 0.9911, 0.6282], ["O", 0.8144, 0.1221, 0.7798], ["O", 0.7659, 0.1137, 0.8606], ["O", 0.8085, 0.9781, 0.6785], ["Ta", 0.8447, 0.047, 0.7141], ["Ta", 0.8296, 0.5034, 0.6511], ["O", 0.5451, 0.4743, 0.9644], ["Si", 0.2207, 0.5492, 0.7696], ["O", 0.9783, 0.4949, 0.6744], ["Ta", 0.0271, 0.4344, 0.7134], ["O", 0.6907, 0.943, 0.8163], ["O", 0.4302, 0.7426, 0.8306], ["Si", 0.637, 0.326, 0.8174], ["Si", 0.9922, 0.9641, 0.9261], ["O", 0.9967, 0.7954, 0.6771], ["O", 0.6098, 0.0425, 0.6807], ["Ta", 0.3165, 0.0453, 0.9326], ["O", 0.4087, 0.8833, 0.7153], ["O", 0.4634, 0.3073, 0.6775], ["Si", 0.792, 0.6703, 0.9299], ["Ta", 0.633, 0.7676, 0.8346], ["O", 0.3004, 0.8842, 0.9165], ["O", 0.6784, 0.3604, 0.8516], ["O", 0.7646, 0.8894, 0.7384], ["Ta", 0.1286, 0.9346, 0.6548], ["O", 0.0028, 0.8524, 0.7312], ["O", 0.676, 0.7093, 0.92], ["O", 0.851, 0.6463, 0.6285], ["O", 0.1091, 0.0793, 0.7795], ["O", 0.6554, 0.8459, 0.8691], ["O", 0.4857, 0.4577, 0.6306], ["O", 0.5821, 0.8777, 0.9177], ["O", 0.9141, 0.502, 0.7276], ["O", 0.2259, 0.3799, 0.9588], ["Si", 0.5497, 0.0329, 0.712], ["O", 0.1111, 0.4307, 0.7482], ["O", 0.3971, 0.3718, 0.9175], ["O", 0.6856, 0.7521, 0.7887], ["O", 0.374, 0.1886, 0.9623], ["O", 0.3675, 0.1767, 0.6291], ["O", 0.5463, 0.4782, 0.7725], ["O", 0.0295, 0.093, 0.7229], ["O", 0.9369, 0.8003, 0.9162], ["O", 0.8269, 0.6734, 0.9623], ["O", 0.8226, 0.1542, 0.6298], ["O", 0.9399, 0.7413, 0.793], ["O", 0.7456, 0.4726, 0.801], ["O", 0.7841, 0.6279, 0.7405], ["Ta", 0.8078, 0.154, 0.8198], ["Ta", 0.2418, 0.6741, 0.8316], ["O", 0.153, 0.6215, 0.9094], ["O", 0.3314, 0.5052, 0.7801], ["O", 0.5088, 0.8806, 0.7716], ["O", 0.6615, 0.1979, 0.8105], ["O", 0.9464, 0.6258, 0.8531], ["Ta", 0.548, 0.3652, 0.9354], ["Si", 0.1161, 0.4837, 0.8927], ["Si", 0.3034, 0.4371, 0.9291], ["O", 0.9781, 0.1462, 0.8219], ["O", 0.6788, 0.0548, 0.7319], ["O", 0.1848, 0.4798, 0.6874], ["O", 0.6513, 0.3512, 0.6346], ["O", 0.4064, 0.6054, 0.9266], ["O", 0.4807, 0.2928, 0.8121], ["Ta", 0.9369, 0.6779, 0.7127], ["O", 0.8994, 0.0192, 0.9073], ["O", 0.9754, 0.4831, 0.6261], ["O", 0.5095, 0.1551, 0.7137], ["O", 0.3263, 0.7178, 0.9644], ["Ta", 0.7338, 0.0129, 0.8955], ["Ta", 0.1426, 0.0327, 0.7436], ["Ta", 0.6818, 0.9985, 0.6481], ["O", 0.0348, 0.583, 0.9623], ["O", 0.6671, 0.8402, 0.63], ["O", 0.9119, 0.2493, 0.7067], ["O", 0.3011, 0.1893, 0.7261]]}, "structure_after_r2scan": {"lattice_angstrom": [[9.567, 5.524, 0.0], [-9.567, 5.524, 0.0], [0.0, 0.0, 47.403]], "sites_fractional": [["Ga", 0.9971, 0.4973, 0.5876], ["Ga", 0.1664, 0.8308, 0.5916], ["Ga", 0.0017, 0.9991, 0.5932], ["Ga", 0.1643, 0.3314, 0.5923], ["Ga", 0.3293, 0.6637, 0.593], ["Ga", 0.3339, 0.1641, 0.5912], ["Ga", 0.4978, 0.4953, 0.5932], ["Ga", 0.6641, 0.8295, 0.5918], ["Ga", 0.4986, 0.9954, 0.5914], ["Ga", 0.6627, 0.3295, 0.5901], ["Ga", 0.8337, 0.6648, 0.5909], ["Ga", 0.8338, 0.1655, 0.5914], ["N", 0.1657, 0.6659, 0.5776], ["N", 0.3328, 0.9973, 0.5782], ["N", 0.1671, 0.1666, 0.5791], ["N", 0.3327, 0.4982, 0.5795], ["N", 0.4955, 0.8263, 0.5781], ["N", 0.4994, 0.3315, 0.5775], ["N", 0.6648, 0.6623, 0.5793], ["N", 0.835, 0.9977, 0.5788], ["N", 0.6662, 0.1659, 0.5782], ["N", 0.828, 0.4956, 0.5772], ["N", 0.9998, 0.8323, 0.5786], ["N", 0.9989, 0.3297, 0.5772], ["Ga", 0.1679, 0.6678, 0.5367], ["Ga", 0.3335, 0.9997, 0.5371], ["Ga", 0.1665, 0.1668, 0.5376], ["Ga", 0.3334, 0.5001, 0.5378], ["Ga", 0.499, 0.8319, 0.5372], ["Ga", 0.4999, 0.3335, 0.5367], ["Ga", 0.6659, 0.6659, 0.5376], ["Ga", 0.834, 0.9996, 0.5375], ["Ga", 0.6667, 0.1666, 0.537], ["Ga", 0.832, 0.4994, 0.5362], ["Ga", 0.0003, 0.8338, 0.5373], ["Ga", 1.0, 0.3319, 0.5365], ["N", 0.0, 0.5, 0.5236], ["N", 0.1667, 0.8333, 0.5236], ["N", 0.0, 0.0, 0.5236], ["N", 0.1667, 0.3333, 0.5236], ["N", 0.3333, 0.6667, 0.5236], ["N", 0.3333, 0.1667, 0.5236], ["N", 0.5, 0.5, 0.5236], ["N", 0.6667, 0.8333, 0.5236], ["N", 0.5, 0.0, 0.5236], ["N", 0.6667, 0.3333, 0.5236], ["N", 0.8333, 0.6667, 0.5236], ["N", 0.8333, 0.1667, 0.5236], ["Ga", 0.0, 0.5, 0.4823], ["Ga", 0.1667, 0.8333, 0.4823], ["Ga", 0.0, 0.0, 0.4823], ["Ga", 0.1667, 0.3333, 0.4823], ["Ga", 0.3333, 0.6667, 0.4823], ["Ga", 0.3333, 0.1667, 0.4823], ["Ga", 0.5, 0.5, 0.4823], ["Ga", 0.6667, 0.8333, 0.4823], ["Ga", 0.5, 0.0, 0.4823], ["Ga", 0.6667, 0.3333, 0.4823], ["Ga", 0.8333, 0.6667, 0.4823], ["Ga", 0.8333, 0.1667, 0.4823], ["N", 0.1667, 0.6667, 0.4688], ["N", 0.3333, 1.0, 0.4688], ["N", 0.1667, 0.1667, 0.4688], ["N", 0.3333, 0.5, 0.4688], ["N", 0.5, 0.8333, 0.4688], ["N", 0.5, 0.3333, 0.4688], ["N", 0.6667, 0.6667, 0.4688], ["N", 0.8333, 1.0, 0.4688], ["N", 0.6667, 0.1667, 0.4688], ["N", 0.8333, 0.5, 0.4688], ["N", 0.0, 0.8333, 0.4688], ["N", 1.0, 0.3333, 0.4688], ["Ga", 0.1667, 0.6667, 0.4275], ["Ga", 0.3333, 1.0, 0.4275], ["Ga", 0.1667, 0.1667, 0.4275], ["Ga", 0.3333, 0.5, 0.4275], ["Ga", 0.5, 0.8333, 0.4275], ["Ga", 0.5, 0.3333, 0.4275], ["Ga", 0.6667, 0.6667, 0.4275], ["Ga", 0.8333, 1.0, 0.4275], ["Ga", 0.6667, 0.1667, 0.4275], ["Ga", 0.8333, 0.5, 0.4275], ["Ga", 0.0, 0.8333, 0.4275], ["Ga", 1.0, 0.3333, 0.4275], ["N", 0.0, 0.5, 0.414], ["N", 0.1667, 0.8333, 0.414], ["N", 0.0, 0.0, 0.414], ["N", 0.1667, 0.3333, 0.414], ["N", 0.3333, 0.6667, 0.414], ["N", 0.3333, 0.1667, 0.414], ["N", 0.5, 0.5, 0.414], ["N", 0.6667, 0.8333, 0.414], ["N", 0.5, 0.0, 0.414], ["N", 0.6667, 0.3333, 0.414], ["N", 0.8333, 0.6667, 0.414], ["N", 0.8333, 0.1667, 0.414], ["Ga", 0.0, 0.5, 0.3727], ["Ga", 0.1667, 0.8333, 0.3727], ["Ga", 0.0, 0.0, 0.3727], ["Ga", 0.1667, 0.3333, 0.3727], ["Ga", 0.3333, 0.6667, 0.3727], ["Ga", 0.3333, 0.1667, 0.3727], ["Ga", 0.5, 0.5, 0.3727], ["Ga", 0.6667, 0.8333, 0.3727], ["Ga", 0.5, 0.0, 0.3727], ["Ga", 0.6667, 0.3333, 0.3727], ["Ga", 0.8333, 0.6667, 0.3727], ["Ga", 0.8333, 0.1667, 0.3727], ["N", 0.1667, 0.6667, 0.3592], ["N", 0.3333, 1.0, 0.3592], ["N", 0.1667, 0.1667, 0.3592], ["N", 0.3333, 0.5, 0.3592], ["N", 0.5, 0.8333, 0.3592], ["N", 0.5, 0.3333, 0.3592], ["N", 0.6667, 0.6667, 0.3592], ["N", 0.8333, 1.0, 0.3592], ["N", 0.6667, 0.1667, 0.3592], ["N", 0.8333, 0.5, 0.3592], ["N", 0.0, 0.8333, 0.3592], ["N", 1.0, 0.3333, 0.3592], ["H", 0.3333, 1.0, 0.3377], ["H", 0.1667, 0.1667, 0.3377], ["H", 0.3333, 0.5, 0.3377], ["H", 0.5, 0.8333, 0.3377], ["H", 0.6667, 0.6667, 0.3377], ["H", 0.6667, 0.1667, 0.3377], ["H", 0.8333, 0.5, 0.3377], ["H", 0.0, 0.8333, 0.3377], ["H", 1.0, 0.3333, 0.3377], ["Ga", 0.0034, 0.5091, 0.9996], ["Ga", 0.1684, 0.8407, 0.0024], ["Ga", 0.9958, 0.9977, 0.9975], ["Ga", 0.1745, 0.3405, 0.9968], ["Ga", 0.3384, 0.6745, 0.0016], ["Ga", 0.337, 0.171, 0.0006], ["Ga", 0.5066, 0.504, 0.0005], ["Ga", 0.6612, 0.8294, 0.0007], ["Ga", 0.5009, 0.003, 0.0003], ["Ga", 0.6667, 0.3317, 0.0001], ["Ga", 0.8319, 0.6666, 0.0002], ["Ga", 0.8338, 0.1678, 0.0009], ["N", 0.1689, 0.6725, 0.0149], ["N", 0.3364, 0.005, 0.0143], ["N", 0.1649, 0.168, 0.0112], ["N", 0.3383, 0.5051, 0.0127], ["N", 0.5015, 0.8402, 0.0149], ["N", 0.5029, 0.3345, 0.0144], ["N", 0.669, 0.6681, 0.0149], ["N", 0.8318, 0.9984, 0.0127], ["N", 0.6674, 0.1688, 0.0146], ["N", 0.8323, 0.4989, 0.0131], ["N", 0.9985, 0.8351, 0.0133], ["N", 0.0058, 0.3392, 0.0113], ["Ga", 0.1668, 0.6673, 0.0553], ["Ga", 0.3345, 0.0009, 0.0551], ["Ga", 0.1658, 0.1667, 0.0535], ["Ga", 0.334, 0.5003, 0.0542], ["Ga", 0.5004, 0.8347, 0.0553], ["Ga", 0.5008, 0.3334, 0.055], ["Ga", 0.6669, 0.6666, 0.0551], ["Ga", 0.8331, 0.9992, 0.0542], ["Ga", 0.6663, 0.1669, 0.055], ["Ga", 0.8329, 0.4996, 0.0544], ["Ga", 0.9992, 0.8337, 0.0545], ["Ga", 0.0016, 0.3347, 0.0536], ["N", 0.0, 0.5, 0.0683], ["N", 0.1667, 0.8333, 0.0683], ["N", 0.0, 0.0, 0.0683], ["N", 0.1667, 0.3333, 0.0683], ["N", 0.3333, 0.6667, 0.0683], ["N", 0.3333, 0.1667, 0.0683], ["N", 0.5, 0.5, 0.0683], ["N", 0.6667, 0.8333, 0.0683], ["N", 0.5, 0.0, 0.0683], ["N", 0.6667, 0.3333, 0.0683], ["N", 0.8333, 0.6667, 0.0683], ["N", 0.8333, 0.1667, 0.0683], ["Ga", 0.0, 0.5, 0.1096], ["Ga", 0.1667, 0.8333, 0.1096], ["Ga", 0.0, 0.0, 0.1096], ["Ga", 0.1667, 0.3333, 0.1096], ["Ga", 0.3333, 0.6667, 0.1096], ["Ga", 0.3333, 0.1667, 0.1096], ["Ga", 0.5, 0.5, 0.1096], ["Ga", 0.6667, 0.8333, 0.1096], ["Ga", 0.5, 0.0, 0.1096], ["Ga", 0.6667, 0.3333, 0.1096], ["Ga", 0.8333, 0.6667, 0.1096], ["Ga", 0.8333, 0.1667, 0.1096], ["N", 0.1667, 0.6667, 0.1231], ["N", 0.3333, 1.0, 0.1231], ["N", 0.1667, 0.1667, 0.1231], ["N", 0.3333, 0.5, 0.1231], ["N", 0.5, 0.8333, 0.1231], ["N", 0.5, 0.3333, 0.1231], ["N", 0.6667, 0.6667, 0.1231], ["N", 0.8333, 1.0, 0.1231], ["N", 0.6667, 0.1667, 0.1231], ["N", 0.8333, 0.5, 0.1231], ["N", 0.0, 0.8333, 0.1231], ["N", 1.0, 0.3333, 0.1231], ["Ga", 0.1667, 0.6667, 0.1644], ["Ga", 0.3333, 1.0, 0.1644], ["Ga", 0.1667, 0.1667, 0.1644], ["Ga", 0.3333, 0.5, 0.1644], ["Ga", 0.5, 0.8333, 0.1644], ["Ga", 0.5, 0.3333, 0.1644], ["Ga", 0.6667, 0.6667, 0.1644], ["Ga", 0.8333, 1.0, 0.1644], ["Ga", 0.6667, 0.1667, 0.1644], ["Ga", 0.8333, 0.5, 0.1644], ["Ga", 0.0, 0.8333, 0.1644], ["Ga", 1.0, 0.3333, 0.1644], ["N", 0.0, 0.5, 0.1779], ["N", 0.1667, 0.8333, 0.1779], ["N", 0.0, 0.0, 0.1779], ["N", 0.1667, 0.3333, 0.1779], ["N", 0.3333, 0.6667, 0.1779], ["N", 0.3333, 0.1667, 0.1779], ["N", 0.5, 0.5, 0.1779], ["N", 0.6667, 0.8333, 0.1779], ["N", 0.5, 0.0, 0.1779], ["N", 0.6667, 0.3333, 0.1779], ["N", 0.8333, 0.6667, 0.1779], ["N", 0.8333, 0.1667, 0.1779], ["Ga", 0.0, 0.5, 0.2192], ["Ga", 0.1667, 0.8333, 0.2192], ["Ga", 0.0, 0.0, 0.2192], ["Ga", 0.1667, 0.3333, 0.2192], ["Ga", 0.3333, 0.6667, 0.2192], ["Ga", 0.3333, 0.1667, 0.2192], ["Ga", 0.5, 0.5, 0.2192], ["Ga", 0.6667, 0.8333, 0.2192], ["Ga", 0.5, 0.0, 0.2192], ["Ga", 0.6667, 0.3333, 0.2192], ["Ga", 0.8333, 0.6667, 0.2192], ["Ga", 0.8333, 0.1667, 0.2192], ["N", 0.1667, 0.6667, 0.2327], ["N", 0.3333, 1.0, 0.2327], ["N", 0.1667, 0.1667, 0.2327], ["N", 0.3333, 0.5, 0.2327], ["N", 0.5, 0.8333, 0.2327], ["N", 0.5, 0.3333, 0.2327], ["N", 0.6667, 0.6667, 0.2327], ["N", 0.8333, 1.0, 0.2327], ["N", 0.6667, 0.1667, 0.2327], ["N", 0.8333, 0.5, 0.2327], ["N", 0.0, 0.8333, 0.2327], ["N", 1.0, 0.3333, 0.2327], ["H", 0.3333, 1.0, 0.2542], ["H", 0.1667, 0.1667, 0.2542], ["H", 0.3333, 0.5, 0.2542], ["H", 0.5, 0.8333, 0.2542], ["H", 0.6667, 0.6667, 0.2542], ["H", 0.6667, 0.1667, 0.2542], ["H", 0.8333, 0.5, 0.2542], ["H", 0.0, 0.8333, 0.2542], ["H", 1.0, 0.3333, 0.2542], ["O", 0.2805, 0.6352, 0.6314], ["O", 0.2662, 0.0421, 0.6826], ["O", 0.5132, 0.025, 0.961], ["Ta", 0.8526, 0.4225, 0.8587], ["O", 0.5075, 0.5464, 0.8303], ["Ta", 0.4054, 0.4136, 0.8032], ["O", 0.1844, 0.8777, 0.9629], ["O", 0.6916, 0.1351, 0.9155], ["Si", 0.6644, 0.1485, 0.9492], ["O", 0.1682, 0.7904, 0.833], ["O", 0.7056, 0.4936, 0.9173], ["O", 0.1653, 0.3829, 0.9048], ["Si", 0.5442, 0.7229, 0.9347], ["O", 0.9629, 0.9742, 0.9593], ["Si", 0.4823, 0.3192, 0.6441], ["O", 0.2503, 0.9338, 0.748], ["Si", 0.0941, 0.1156, 0.8125], ["O", 0.1412, 0.0355, 0.9171], ["Ta", 0.7256, 0.5983, 0.7774], ["O", 0.2278, 0.2696, 0.8165], ["Ta", 0.1355, 0.4862, 0.6498], ["O", 0.1455, 0.5247, 0.8602], ["O", 0.8994, 0.3453, 0.8295], ["O", 0.7887, 0.5505, 0.6842], ["O", 0.1361, 0.3414, 0.6309], ["O", 0.658, 0.2934, 0.9589], ["O", 0.8011, 0.7637, 0.8396], ["Ta", 0.9784, 0.7828, 0.8302], ["O", 0.1428, 0.5614, 0.7992], ["O", 0.7992, 0.1552, 0.9634], ["O", 0.9262, 0.381, 0.8908], ["O", 0.1329, 0.7252, 0.7111], ["O", 0.1744, 0.8396, 0.6307], ["O", 0.0823, 0.9829, 0.8299], ["Ta", 0.6718, 0.9123, 0.7715], ["Si", 0.2642, 0.808, 0.733], ["Ta", 0.182, 0.7143, 0.9437], ["O", 0.2531, 0.6846, 0.7528], ["O", 0.5753, 0.7485, 0.9676], ["O", 0.0396, 0.0032, 0.6317], ["Si", 0.3881, 0.1747, 0.7006], ["O", 0.4627, 0.1726, 0.9142], ["O", 0.5279, 0.9904, 0.6284], ["O", 0.7981, 0.1069, 0.78], ["O", 0.7499, 0.0971, 0.8604], ["O", 0.7984, 0.9676, 0.6786], ["Ta", 0.8398, 0.0351, 0.7143], ["Ta", 0.829, 0.4951, 0.651], ["O", 0.5295, 0.4624, 0.9638], ["Si", 0.2124, 0.5442, 0.7699], ["O", 0.9714, 0.4755, 0.6745], ["Ta", 0.0252, 0.4235, 0.7137], ["O", 0.6751, 0.9275, 0.816], ["O", 0.4158, 0.7277, 0.8319], ["Si", 0.6199, 0.3088, 0.8174], ["Si", 0.976, 0.9497, 0.9266], ["O", 0.9889, 0.8009, 0.6783], ["O", 0.6071, 0.0429, 0.6804], ["Ta", 0.3, 0.0341, 0.932], ["O", 0.4061, 0.8744, 0.7147], ["O", 0.4657, 0.3037, 0.678], ["Si", 0.7774, 0.6551, 0.9304], ["Ta", 0.6205, 0.755, 0.8349], ["O", 0.2866, 0.8743, 0.9163], ["O", 0.6618, 0.3439, 0.8516], ["O", 0.7642, 0.8796, 0.7389], ["Ta", 0.1239, 0.934, 0.6555], ["O", 0.9986, 0.8427, 0.7342], ["O", 0.6622, 0.696, 0.9209], ["O", 0.851, 0.6411, 0.6291], ["O", 0.1031, 0.0747, 0.779], ["O", 0.6378, 0.8288, 0.8696], ["O", 0.4863, 0.4555, 0.6311], ["O", 0.5684, 0.8642, 0.9187], ["O", 0.9239, 0.5042, 0.728], ["O", 0.2122, 0.3684, 0.9588], ["Si", 0.5456, 0.0253, 0.7118], ["O", 0.1073, 0.4199, 0.7488], ["O", 0.3799, 0.3568, 0.9173], ["O", 0.6776, 0.7381, 0.7888], ["O", 0.3625, 0.1766, 0.962], ["O", 0.3652, 0.1751, 0.6295], ["O", 0.5345, 0.4666, 0.7722], ["O", 0.0269, 0.0799, 0.7208], ["O", 0.9224, 0.7863, 0.9168], ["O", 0.8117, 0.655, 0.9626], ["O", 0.8203, 0.1533, 0.6302], ["O", 0.9257, 0.725, 0.7943], ["O", 0.7296, 0.4547, 0.8008], ["O", 0.7782, 0.614, 0.7405], ["Ta", 0.7927, 0.1401, 0.82], ["Ta", 0.2281, 0.6614, 0.832], ["O", 0.1384, 0.6082, 0.9099], ["O", 0.3274, 0.5075, 0.7812], ["O", 0.4949, 0.8571, 0.7708], ["O", 0.6424, 0.1787, 0.8109], ["O", 0.9266, 0.6115, 0.8529], ["Ta", 0.5326, 0.3519, 0.9351], ["Si", 0.0973, 0.4699, 0.8931], ["Si", 0.2874, 0.4235, 0.9289], ["O", 0.963, 0.1308, 0.8214], ["O", 0.6701, 0.0383, 0.7319], ["O", 0.1836, 0.4742, 0.6879], ["O", 0.649, 0.3459, 0.6347], ["O", 0.3917, 0.5919, 0.9267], ["O", 0.4645, 0.2789, 0.8121], ["Ta", 0.9358, 0.6758, 0.7132], ["O", 0.8808, 0.0025, 0.9082], ["O", 0.9792, 0.4839, 0.6262], ["O", 0.5052, 0.1472, 0.7146], ["O", 0.3168, 0.7102, 0.9643], ["Ta", 0.7171, 0.9979, 0.896], ["Ta", 0.1408, 0.0282, 0.7435], ["Ta", 0.6792, 0.9965, 0.6481], ["O", 0.0263, 0.5759, 0.963], ["O", 0.6636, 0.838, 0.63], ["O", 0.905, 0.2376, 0.7087], ["O", 0.3011, 0.1891, 0.7267]]}, "definitions": "The barrier for holes is the channel's valence edge less the insulator's, and that for electrons is the insulator's conduction edge less the channel's. By our own rule, the glass's valence edge passes over one filled level for every 20 anions, which in oxides usually puts it 0.2 to 0.7 eV under the highest, and with nitrogen can put it further. Its conduction edge passes over up to as many empty levels that are spread over fewer than ten atoms.", "run_times": ["r²SCAN and HSE06 on the channel's crystal (4 atoms): 11 s on 16 vCPUs (Intel Xeon).", "melt, quench and vibrations of the glass with PET-MAD, 6 runs (99 atoms): 1,942 to 2,043 s each on 4 vCPUs (AMD EPYC).", "r²SCAN relaxation of the glass in the DFT code, 6 runs (99 atoms): 217 to 488 s each on 16 vCPUs (AMD EPYC, Intel Xeon).", "levels of the glass in the DFT code, once with HSE06 and twice with dielectric-dependent PBE0, 6 runs (99 atoms): 219 to 528 s each on 16 vCPUs (AMD EPYC, Intel Xeon).", "melt and quench of the insulator on the channel with PET-MAD, 10 runs (286 atoms): 1,138 to 2,515 s each on 16 vCPUs (AMD EPYC).", "r²SCAN relaxation of the stack in the DFT code, 10 runs (376 atoms): 406 to 1,459 s each on 16 vCPUs (AMD EPYC, Intel Xeon)."]}